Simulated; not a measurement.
{"formula": "Ba2BiAlTe5", "space_group": "Cmc2_1", "property": "refractive index and optical absorption", "method": {"name": "r²SCAN+rVV10 by independent particles, moved to HSE06's gap, without excitons, local fields, phonons or spin–orbit coupling", "program": "dft", "known_error": "In our tests on 54 crystals with direct gaps over 1.2 eV, it missed the refractive index measured below the gap by 3% on average, while Abbe numbers were about a quarter too high, and absorption near the edge was often only half the measured."}, "notes": ["If p, d or f levels of Bi and Te form a band edge, spin–orbit coupling mixes them, which can brighten a weak or forbidden transition, though not one that parity forbids, and can shrink the spread between polarisations.", "The onsets share the error of HSE06's gap. In our tests on 56 compounds of Tl, Pb or Bi, HSE06 without spin–orbit coupling missed the measured gap by 0.5 eV on average, and was usually too wide.", "The remaining notes are on the crystal's structure and ground state.", "Without spin–orbit coupling, the gap in r²SCAN+rVV10 of a compound of Pb, Bi or Po can be far wider than the real one, as it is in PbTe and Bi₂Te₃.", "With spin–orbit coupling a gap in r²SCAN+rVV10 is usually too narrow, so it needn't be nearer the real one than the gap without."], "caution": "Some of these results are doubtful; see the notes after them.", "structure": {"cell": {"a": 4.511, "b": 20.167, "c": 14.237}, "sites": [["Ba", "4a", 0, 0.116, 0], ["Ba", "4a", 0, 0.126, 0.3605], ["Bi", "4a", 0, 0.2055, 0.6579], ["Al", "4a", 0, 0.4414, 0.264], ["Te", "4a", 0, 0.0365, 0.6617], ["Te", "4a", 0, 0.2898, 0.0111], ["Te", "4a", 0, 0.3149, 0.3172], ["Te", "4a", 0, 0.3519, 0.679], ["Te", "4a", 0, 0.5042, 0.422]], "relaxed_in": "r²SCAN+rVV10", "starting_structure": "a calculated one from the Alexandria database"}, "values": {"refractive_index_at_long_wavelengths": 2.98, "electronic_permittivity": 8.86, "refractive_index_at_589_nm": 3.59, "refractive_index_at_589_nm_by_polarisation": {"along a": 3.74, "along b": 3.52, "along c": 3.5}, "birefringence_at_long_wavelengths": 0.113, "birefringence_at_589_nm": 0.236, "abbe_number": null, "onset_of_direct_absorption_at_1_per_μm_eV": 1.99, "onset_above_band_gap_eV": 0.21, "onset_of_direct_absorption_at_10_per_μm_eV": 2.55, "direct_absorption_at_589_nm_per_μm": 1.6, "efficiency_of_an_ideal_solar_cell_0.5_μm_thick_by_direct_absorption_percent": 20.0}, "ground_state": {"method": "r²SCAN+rVV10", "program": "dft", "energy_above_hull_meV_per_atom": 0, "magnetic_order": "none"}, "notes_on_the_results": {"notes": ["Every transition is moved up by 0.33 eV, which makes the least direct gap 1.89 eV, as in HSE06. The band gap in HSE06 is 1.78 eV, and without phonons nothing is absorbed between the two.", "The transition across r²SCAN+rVV10's least direct gap, at Γ, is weak: its Kane energy 2|p|²/m is 0.85 eV, as a mean over polarisations (0.87 along a, 1.7 along b and 0.00 along c). That is summed over the 2 transitions within about 0.03 eV of the lowest. The first transition at that point whose mean Kane energy is 1 eV or more lies 0.68 eV higher.", "Some polarisation reaches 1 per μm at 1.96 eV, and at 2.14 eV all of them do, a spread of 0.18 eV. By axis, it is first reached at 2.14 eV along a, 1.97 eV along b and 1.96 eV along c.", "Up to 9 eV, the mean ε₂, smoothed, has a peak of 16 at 3.4 eV.", "Light of 589 nm lies above the direct gap, so the index there is the real part of a complex one, which we haven't tested and which can change fast with the wavelength. The mean index rises by 0.7490 from 656 to 486 nm, for an Abbe number of 3.5, which doesn't count, since the crystal absorbs at or near those wavelengths.", "Sunlight (AM1.5G) offers 20.1 mA/cm² above the band gap of 1.78 eV, of which a film 500 nm thick on a mirror, with no reflection at its front, absorbs 14.7. With only the radiative loss of a perfect absorber with that gap, a film's efficiency would be 20.0%.", "Spin–orbit coupling, which is left out, narrows the least direct gap by 0.47 eV, and may move the onsets by as much. The absorption at 589 nm could then be much stronger. A solar cell's efficiency could be far from this one."]}, "run_times": {"this_property": ["HSE06 single point (18 atoms, 20 k-points): 2.6 min on 32 vCPUs (AMD EPYC).", "r²SCAN+rVV10 single point with independent-particle optics, 2 runs (18 atoms, 24 k-points): 2.1 min (1 k-point for the optics, 57 empty bands) and 41 min (130 empty bands) on 4 vCPUs (Intel Xeon).", "Together these used 4.2 vCPU-hours."]}}